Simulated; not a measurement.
{"formula": "GaTi4N3", "space_group": "P6_3/mmc", "property": "optical response and colour of a metal", "method": {"name": "r²SCAN", "program": "dft", "known_error": "In our tests on 21 metals, its reflectance near 633 nm missed the measured one by 4 percentage points in the median, but by 19 to 28 in copper, TiN and AuAl₂, and in an earlier test by 38 in VN."}, "notes": ["The spectrum is that of independent particles, without local fields or spin–orbit coupling. The free electrons' damping isn't calculated, but taken as 0.1 eV. The transitions between bands are smeared by 0.1 eV, and their lifetimes, which would smooth peaks and dips, are left out.", "A reflectance is a flat surface's at normal incidence, and the colour is that of its mirror reflection in daylight. They and ε are means over polarisations. The film is free-standing and has that mean ε, and the sunlight is AM1.5G. The sphere is far smaller than the wavelength, and a value for a range is a mean over photon energy.", "The lowest plasmon is taken as the first energy at which ε₁ rises through zero with an ε₂ under 2, or under 5 if that zero is sharp. The strongest peak of energy loss can lie far higher. Over 8 eV ε₁ often grazes zero, so the plasmon can be many eV wide, and another zero could have counted. Its energy hasn't been tested against measurement."], "caution": "The crystal's structure or ground state is in some doubt; see the notes after the results.", "structure": {"cell": {"a": 2.988, "c": 23.089}, "sites": [["Ga", "2c", "1/3", "2/3", 0.25], ["Ti", "4e", 0, 0, 0.156], ["Ti", "4f", "1/3", "2/3", 0.0545], ["N", "2a", 0, 0, 0], ["N", "4f", "1/3", "2/3", 0.6066]], "relaxed_in": "r²SCAN", "starting_structure": "a calculated one, made by putting other elements into a structure from the Materials Project or the Crystallography Open Database and relaxing it with the learned potential PET-OMat"}, "values": {"unscreened_plasma_energy_of_free_electrons_eV": 1.71, "polarisation_of_plasmon_and_onset": "none, as they are those of the mean ε", "lowest_plasmon_eV": 13.7, "interband_onset_eV": null, "reflectance_percent": {"450 nm": 51, "550 nm": 66, "633 nm": 67, "650 nm": 66}, "permittivity_at_633_nm": {"ε1": -11, "ε2": 30}, "interband_ε2": {"0.5 eV": 62, "0.75 eV": 74, "1 eV": 54, "1.25 eV": 34, "1.5 eV": 39, "2 eV": 27, "3 eV": 9.6, "5 eV": 9.5}, "plasmonic_quality_−ε1/ε2_at_633_nm": 0.38, "colour_CIELAB": {"L*": 84, "a*": -1, "b*": 12, "C*": 12}, "sunlight_absorbed_by_an_opaque_piece_percent": 38, "daylight_through_a_10_nm_film_percent": 24, "width_of_hyperbolic_range_eV": 0.0, "absorption_of_a_small_sphere_in_water_um2_per_um3": {"400 to 700 nm": 20, "700 to 1350 nm": 3.7}, "mean_interband_ε2_from_800_to_2500_nm": 53}, "ground_state": {"method": "r²SCAN", "program": "dft", "energy_above_hull_meV_per_atom": 0, "magnetic_order": "none"}, "notes_on_the_results": {"notes": ["The free electrons' plasma energy is 1.71 eV (1.7 across c and 1.8 along c). The mean ε₁ first rises through zero at 1.20 eV, but with an ε₂ of 36 that is too damped to count as a plasmon. The lowest zero that is sharp, or has little loss, is the plasmon at 13.70 eV.", "Up to 8 eV, the mean ε₂ of the transitions between bands has a local peak of 11 at 5.3 eV. It is already over 1 at 0.3 eV, the lowest energy that is looked at, so no onset is given. A clear window, in which it stays under 1 just above the plasmon, is looked for only where the plasmon lies under 5 eV.", "At 633 nm, depending on the polarisation, it reflects 65% across c and 71% along c, a contrast of 6 points.", "Between 0.5 and 5 eV, a small sphere of it in water absorbs with its most prominent peak at 3.72 eV, where its cross-section for each volume is 48 μm² per μm³ and ε is −0.53 + 6.2i for the polarisation that absorbs most. The sphere's plasmon needs ε₁ near −3.5 and a small ε₂.", "From 3.22 eV to 3.76 eV, ε₁ is negative for one polarisation and positive for another, and that is the widest of several such stretches. But to count as hyperbolic it has to be larger in size than ε₂ in both, and no such range is 0.05 eV wide. Within that stretch it comes nearest at 3.44 eV, where ε is −1.3 + 6.6i across c and 1.3 + 6.8i along c.", "The remaining notes are on the crystal's structure and ground state.", "The ground state's bands, in r²SCAN, touch or overlap only slightly, and that functional can close a real gap."]}, "run_times": {"this_property": ["r²SCAN single point with independent-particle optics (16 atoms, 450 k-points, 99 empty bands): 42 min on 4 vCPUs (AMD EPYC)."]}}